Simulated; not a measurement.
{"fragment": "SiBrI", "formula": "SiBrI", "face": "HfSi(210)", "about": "Part of a network of reactions for the thermal atomic layer deposition of HfSi on itself. The slab was cut from the crystal at rev-vdW-DF2's lattice (a = 6.878, b = 3.778, c = 5.234 Å), and is 6.0 Å thick, with its lowest 42% of atoms held and Si outermost. In rev-vdW-DF2 it had the lowest surface energy of 39 endings of 9 low-index faces that aren't polar, each in its smallest cell, at chemical potentials midway between those of the film's equilibria with its two neighbouring solids. In rev-vdW-DF2's tests of this slab with Cl, CO and an adatom, a finer k-mesh than the energies' moved an energy of adsorption by up to 0.004 eV (0.2%), a wider cell (where the site was the same) by 0.009 eV (0.5%), and more held layers by 0.07 eV (4.1%), where the percentages are of those energies' mean size.", "method": "Plane-wave PAW DFT. rev-vdW-DF2 made the structures and vibrations, from starts that learned potentials proposed, and r²SCAN+rVV10, optB88-vdW and RPBE are single points on those structures. optB88-vdW is close kin to rev-vdW-DF2, so their agreement shows little, and RPBE has no dispersion, so it binds large fragments too weakly. A star marks what is adsorbed. Each fragment is alone in its cell on a clean face, where a film that grows is crowded and rough. Energies are electronic, with no zero-point energy unless they say so. The slab is Hf24Si24, with its lowest 20 atoms held, in a cell of 1.07 nm² by 22.5 Å, with a dipole correction. Its k-mesh is 2×2 shifted for structures and 3×3 for energies, which are extrapolated from a Gaussian smearing of 0.2 eV. Each energy had a search for lower electronic states. rev-vdW-DF2's also tested for a magnet, and the other methods have spin only where it found one. Free molecules and solids were relaxed in rev-vdW-DF2 too, in cells and meshes of their own, and each method has one cutoff for them and the slab. Atoms count as bonded within 1.22 times the sum of their covalent radii plus 0.1 Å, and hollows of different stacking aren't told apart. Wavenumbers are with the slab held still, so by the reduced mass the stretch of a bond to one of its atoms is too low, by up to about half where that atom is much the lighter.", "search": "The learned potential PET-MAD relaxed 112 starts, which were made by docking it at random sites. It then tried 64 changes to the lowest. Another learned potential relaxed 144 more starts. DFT relaxed 5 of the proposed structures.", "known_errors": ["Against 9 binding energies of H, O and small molecules on Ru, Rh and Ir, derived from measurements, the mean absolute error was 0.33 eV (29% of the mean size) in rev-vdW-DF2, 0.49 (43%) in r²SCAN+rVV10, 0.33 (29%) in optB88-vdW and 0.29 (25%) in RPBE. In rev-vdW-DF2, all of them were too strong. RPBE's error is mostly that of NH₃ and two alkanes, which it binds too weakly or not at all. In rev-vdW-DF2, 7 differences between them of over 0.2 eV (0.61 on average) were 25% off, and 100% had the right sign. So rev-vdW-DF2 missed our pass mark (0.2 eV and 25%, with differences under 50% off and 85% right in sign). Trends between faces are barely tested. No measured case had a halogen, a precursor or a large ligand, or was on Mo or a compound.", "A random 75 early fragments were searched again, about three times as hard and from another seed. In rev-vdW-DF2 that found a state over 0.1 eV lower (3% of a mean formation energy) in 6 of them, by at most 0.8 eV. The larger ones among them had had about 50 to 65 starts on PET-MAD, where later ones have 112."], "first_starts_that_became_something_else_on_PET-MAD": {"SiBr* + I*": 23, "Br* + I* + Si*": 21, "SiI* + Br*": 16}, "formation_energy_eV": {"reaction": "HBr(g) + SiH4(g) + HI(g) → SiBrI* + 3 H2(g)", "rev-vdW-DF2": -3.21, "r²SCAN+rVV10": -3.11, "optB88-vdW": -3.21, "RPBE": -2.04, "range": "1.17 eV, 40% of their mean size (0.10 eV without RPBE)", "signs": "agree"}, "in_rev-vdW-DF2": {"bonded": "Br to 1 Hf; Si to 2 Hf; I to 1 Hf", "bonds_to_the_slab_Å": {"Br1–Hf(s)": [2.76], "Si2–Hf(s)": [2.59, 3.35], "I3–Hf(s)": [2.97]}, "own_bonds_Å": {"Br1–Si2": 2.47, "Si2–I3": 2.7}, "bader_charge_e": -0.68, "bader_charges_e": {"Br1": -0.58, "Si2": 0.33, "I3": -0.43}, "work_function_eV": {"clean": 4.4, "with_it": 4.5}, "d_band_centre_of_the_bonded_atoms_when_clean_eV": 1.4, "largest_move_of_a_slab_atom_Å": 0.16, "wavenumbers_cm-1": "34 46 63 79 96 111 139 196 303", "poses_and_their_eV_above_it_on_the_structures_mesh": [["Br to 1 Hf; Si to 2 Hf; I to 1 Hf", 0.0], ["Br to 1 Hf; Si to 2 Hf and 1 Si", 0.37]], "structure_Å": "Br1 0.00 0.00 2.38; Si2 0.43 2.29 1.56; I3 -1.68 3.59 2.62; Hf(s) 0.56 -0.52 -0.27; Hf(s) 1.24 2.70 -0.87; Hf(s) -1.79 4.10 -0.30"}, "run_times": ["a search for a fragment's poses with the learned potential PET-MAD (51 atoms): 227 s on 16 vCPUs (AMD EPYC).", "relaxations with a learned potential, and not DFT (51 atoms): 12 s on one shared H100.", "rev-vdW-DF2 relaxation of a slab, 6 runs (48 to 51 atoms): 45 to 162 s each on 16 vCPUs (AMD EPYC, Intel Xeon).", "rev-vdW-DF2 single point on a slab, with a search for lower electronic states, 3 runs (48 to 51 atoms): 25 to 248 s each on 16 vCPUs (AMD EPYC, Intel Xeon).", "r²SCAN+rVV10 single point on a slab, with a search for lower electronic states, 2 runs (48 to 51 atoms): 88 to 90 s each on 16 vCPUs (AMD EPYC).", "optB88-vdW single point on a slab, with a search for lower electronic states, 2 runs (48 to 51 atoms): 25 to 50 s each on 16 vCPUs (AMD EPYC).", "RPBE single point on a slab, with a search for lower electronic states, 2 runs (48 to 51 atoms): 24 to 31 s each on 16 vCPUs (AMD EPYC).", "rev-vdW-DF2 force constants of an adsorbate by finite differences in the DFT code (51 atoms): 159 s on 16 vCPUs (AMD EPYC)."]}